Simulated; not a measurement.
{"formula": "W2MoSe6", "space_group": "P3m1", "property": "spin–orbit splittings at the band edges", "method": {"name": "r²SCAN with spin–orbit coupling", "program": "dft", "known_error": "In our tests on 11 semiconductors with no atom heavier than tellurium, r²SCAN's split-off energies were typically 5% under the measured ones (in Carrier and Wei, arXiv:cond-mat/0403409), while its gaps are usually too narrow, and its spin splittings have had only one test against measurement (Sakano et al., arXiv:1205.3005)."}, "notes": ["The bands, and so the gap, were made self-consistent with spin–orbit coupling, with no atom moved.", "Coordinates of k are in the reciprocal axes of the conventional cell.", "The remaining notes are on the crystal's structure and ground state.", "The gap in r²SCAN+rVV10 is typically 20 to 30% too narrow, by our tests."], "structure": {"cell": {"a": 3.301, "c": 20.304}, "sites": [["W", "1a", 0, 0, 0], ["W", "1b", "1/3", "2/3", 0.3237], ["Mo", "1a", 0, 0, 0.6469], ["Se", "1a", 0, 0, 0.2417], ["Se", "1a", 0, 0, 0.4057], ["Se", "1b", "1/3", "2/3", 0.082], ["Se", "1b", "1/3", "2/3", 0.5652], ["Se", "1b", "1/3", "2/3", 0.7286], ["Se", "1b", "1/3", "2/3", 0.918]], "relaxed_in": "r²SCAN+rVV10", "starting_structure": "a calculated one from the Alexandria database"}, "values": {"r²SCAN_gap_without_the_coupling_eV": 1.13, "r²SCAN_gap_with_the_coupling_eV": 1.07, "valence_top_at": "A", "conduction_bottom_at": "near k = (0.33, 0.33, 0.02)", "valence_spin_splitting_meV": 0, "valence_spin_splitting_coefficient_α_eV_Å": "under 0.05", "conduction_spin_splitting_meV": 21}, "ground_state": {"method": "r²SCAN+rVV10", "program": "dft", "energy_above_hull_meV_per_atom": 11, "magnetic_order": "none"}, "notes_on_the_results": {"notes": ["Without the coupling, neither edge is a threefold level that lies clear of the other bands, so no split-off energy is given.", "Spins at the valence edge: the band's two branches lie within 1 meV of each other. Near A they have no splitting that is linear in k, or one with a coefficient under 0.05 eV Å.", "Spins at the conduction edge: the band's two branches lie 21 meV apart, with their spins along [0 0 1]. The edge is a valley away from the k-points at which time reversal makes them meet, so it has no linear coefficient.", "The remaining notes are on the crystal's structure and ground state.", "The crystal lies 11 meV per atom above another structure of this formula, one from our own calculations in space group Cmcm."]}, "run_times": {"this_property": ["r²SCAN single point, 2 runs (9 atoms): 16 s (98 k-points) and 22 s (242 k-points) on 4 vCPUs (AMD EPYC).", "r²SCAN single point with band energies, 2 runs (9 atoms, 98 k-points): 13 s (bands at 25 k-points) and 18 s (bands at 47 k-points) on 4 vCPUs (AMD EPYC).", "r²SCAN+SOC single point with band energies (9 atoms, 98 k-points, with a search for the band edges over many further k-points): 31 s on 16 vCPUs (AMD EPYC).", "Together these used 13 vCPU-minutes."]}}